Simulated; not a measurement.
{"formula": "GdFe2", "space_group": "Fd-3m", "property": "a calculation that gave no result", "of": "relaxed structure and ground state", "method": {"name": "r²SCAN", "program": "ABINIT 10.8.3", "in_general": "The crystal is relaxed with density functional theory in ABINIT, a plane-wave PAW code, using r²SCAN, a meta-GGA functional, with spin. DFT starts from a learned potential's guess (PET-MAD or PET-OMat) where that lies near the starting structure, and from the starting structure too where the guess goes far. A few collinear magnetic orders are tried wherever a moment survives, and the relaxation keeps the starting symmetry unless such an order lowers it. All this is at 0 K, for perfectly ordered crystals, without zero-point energy, spin–orbit coupling, a Hubbard U or long-range dispersion forces. ABINIT's PAW files are the JTH set, which was made with PBE."}, "notes": ["Its times may leave out other runs that it had begun."], "structure": {"relaxed_in": null, "starting_structure": "a calculated one from the Materials Project", "before_relaxation": {"space_group": "Fd-3m", "origin_choice": 2, "cell": {"a": 7.38}, "sites": [["Gd", "8a", 0.125, 0.125, 0.125], ["Fe", "16d", 0.5, 0.5, 0.5]]}}, "notes_on_the_results": {"notes": ["The electrons did not reach self-consistency."]}, "run_times": {"this_calculation": ["ABINIT, r²SCAN single point, with its SCF unconverged, 2 runs (6 atoms, 4×4×4 k-mesh, spin-polarised, light settings): 33 to 34 min each on 16 vCPUs (AMD EPYC).", "ABINIT, check of an input that wasn't run, unfinished: 2 s on 16 vCPUs (AMD EPYC).", "Together these used 18 vCPU-hours."]}}